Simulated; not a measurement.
{"formula": "CsTlPuO4", "space_group": "Imma", "property": "relaxed structure and formation energy", "method": {"name": "r²SCAN", "program": "dft", "known_error": "On compounds of Pa to Cm in our tests, with or without rVV10, it missed over 50 measured formation enthalpies by 0.07 to 0.08 eV per atom and 147 volumes by 2.2% on average."}, "notes": ["A learned potential took the relaxation's first steps, and DFT finished it. No distortion of lower symmetry was looked for, except any that an order of spins or orbitals brings, so the crystal may be unstable against one.", "The values with spin–orbit coupling rest on a further run, with no atom moved and the spins started along c. All the others leave it out. With Pa to Cm we haven't tested the coupling's effect on the formation energy against measurement, and it can differ much between functionals and between programs.", "The hull is built from a list of measured and predicted phases of these elements, in the same method. Most of those were relaxed by a learned potential and then loosely by DFT, which in a few left the potential's cell as it was.", "In our tests the cohesive energies of Th to Cm missed by up to 1 eV per atom.", "Without spin–orbit coupling, which lowers free atoms of Tl, Pb, Bi and Po, the cohesive energy is too high.", "The density takes Pu's mass number as 244.", "A label such as O1 counts that element's sites, in the structure's order.", "The formation energy is relative to bcc Cs, hcp Tl, distorted δ-Pu (not its usual form, antiferromagnetic in r²SCAN, unlike the real metal) and O₂ molecules.", "Our list of phases has no other structure of this formula, so none was compared.", "A partly filled 5f shell has several states in r²SCAN, and a calculation can end in one that is up to 0.1 eV per atom above the lowest, with another gap and another ranking of the magnetic orders.", "The moments on plutonium are the spins alone, without the orbital moment, which opposes the spin and is usually as large or larger. The real moments on plutonium, and their order, may be quite different, or they may vanish.", "Plutonium has no stable isotope, so this crystal is radioactive.", "Its gap is called direct or indirect in the zone of the magnetic cell, which is twice as large as the crystal's primitive cell and folds its bands. r²SCAN puts the filled 5f levels of plutonium too high and the empty ones too low, so the real gap may be much wider than r²SCAN's, as it was by 1.5 to 2 eV in our tests of three dioxides.", "r²SCAN can choose the wrong magnetic order, or give one to a crystal that really has none."], "caution": "Some of these results are doubtful; see the notes after them.", "structure": {"cell": {"a": 6.917, "b": 7.505, "c": 11.592}, "sites": [["Cs", "4e", 0, 0.25, 0.6212], ["Tl", "4a", 0, 0, 0], ["Pu", "4c", 0.25, 0.25, 0.25], ["O", "8h", 0, 0.0699, 0.2364], ["O", "8i", 0.2344, 0.25, 0.4112]], "relaxed_in": "r²SCAN", "before_relaxation": {"source": "a calculated one from the Alexandria database", "space_group": "Imma", "cell": {"a": 6.937, "b": 7.73, "c": 11.597}, "sites": [["Cs", "4e", 0, 0.25, 0.6217], ["Tl", "4a", 0, 0, 0], ["Pu", "4c", 0.25, 0.25, 0.25], ["O", "8h", 0, 0.0751, 0.2412], ["O", "8i", 0.2407, 0.25, 0.4146]]}}, "values": {"formation_energy_eV_per_atom": -2.139, "energy_above_hull_meV_per_atom": 70, "cohesive_energy_eV_per_atom": 4.62, "band_gap_eV": 0.84, "gap_is_direct": false, "least_direct_gap_eV": 0.86, "density_g_per_cm3": 7.12, "volume_Å3_per_atom": 21.49, "magnetic_order": "antiferromagnetic", "kind_of_order_is_decided_in_this_method": false, "net_moment_μB_per_formula_unit": 0.0, "formation_energy_with_spin_orbit_eV_per_atom": -2.174, "band_gap_with_spin_orbit_eV": 0.79, "dimensions_of_bonding": 3, "is_polar": false, "nearest_neighbours_Å": {"Pu–O": 1.87, "Tl–O": 2.79, "Cs–O": 2.91}, "neighbours": {"Cs": "4 O (2 at 2.91 and 2 at 2.92 Å) [CsO₄, with angles of 67, 111 and 118°]", "Tl": "6 O (2 at 2.79 and 4 at 2.82 Å)", "Pu": "6 O (2 at 1.87 and 4 at 2.20 Å, the nearest two 180° apart) [PuO₆ octahedron, uneven bonds, angles 76 to 104°]", "O1": "2 Pu at 2.20 Å (104° apart), 1 Tl at 2.79 Å and 1 Cs at 2.91 Å", "O2": "1 Pu at 1.87 Å, 2 Tl at 2.82 Å and 1 Cs at 2.92 Å"}, "shortest_distances_of_other_pairs_Å": {"Pu–Pu": 3.46, "Tl–Tl": 3.75, "Tl–Pu": 3.86}, "lowest_mixture_of_other_formulas": [{"formula": "Cs2PuO4", "space_group": "I4/mmm", "share_of_atoms": 0.5, "formation_energy_eV_per_atom": -2.454, "structure_is_from": "the Materials Project"}, {"formula": "PuO2", "space_group": "Fm-3m", "share_of_atoms": 0.214, "formation_energy_eV_per_atom": -3.581, "structure_is_from": "the Materials Project"}, {"formula": "Tl4O3", "space_group": "P2_1/m", "share_of_atoms": 0.167, "formation_energy_eV_per_atom": -0.727, "structure_is_from": "the Materials Project"}, {"formula": "Tl2O3", "space_group": "Ia-3", "share_of_atoms": 0.119, "formation_energy_eV_per_atom": -0.783, "structure_is_from": "the Materials Project"}], "energy_above_that_mixture_meV_per_atom": 70}, "notes_on_the_results": {"notes": ["Through its 6 O, Tl shares edges with 2 Tl and 4 Pu. Through its 6 O, Pu shares edges with 4 Tl and 2 Pu. That count leaves out Cs.", "The magnetic order is undecided, since the lowest states are too close to rank with confidence.", "In its magnetic order, a distortion strains the crystal by up to 0.3%, which is averaged out in the structure that is given.", "Spin–orbit coupling changes the gap by at most a third, and on average narrows the direct gaps by under a third of the least one, so the bands are taken not to be inverted by it."]}, "run_times": {"relaxation_and_ground_state": ["The learned potential PET-OMat, first guess at the structure, which DFT may not use (14 atoms): 10 s on 4 vCPUs (AMD EPYC).", "r²SCAN single point, 5 runs (14 atoms): from 27 s (72 k-points, light settings) to 65 s (108 k-points, spin-polarised, light settings) on 4 vCPUs (Intel Xeon), summing to 3.9 min.", "r²SCAN single point, 22 runs (spin-polarised): from 10 s (14 atoms, 128 k-points) to 6.9 min (56 atoms, 32 k-points, light settings) on 16 vCPUs, summing to 26 min.", "r²SCAN relaxation, 2 runs (spin-polarised, 9 steps): 1.8 min (14 atoms, 72 k-points) and 13 min (28 atoms, 50 k-points) on 16 vCPUs (Intel Xeon).", "r²SCAN single point with band energies, 4 runs (28 atoms, spin-polarised): from 23 s (24 k-points, bands at 13 k-points) to 93 s (64 k-points, bands at 45 k-points) on 16 vCPUs, summing to 3.8 min.", "r²SCAN+SOC single point with band energies, 2 runs (28 atoms, 24 k-points): 3.9 min (bands at 13 k-points) and 69 min (with a search for the band edges over many further k-points) on 16 vCPUs.", "Together these used 32 vCPU-hours."]}}